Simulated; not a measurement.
{"formula": "Ge3(PO4)F3", "space_group": "P1", "property": "band gap", "method": {"name": "HSE06, without phonons or spin–orbit coupling, but for the values that name the coupling", "program": "dft"}, "notes": ["HSE06's band edges were sought on its k-mesh, at points where the ground state's bands lie at or near their edges, and where its own levels pointed to a narrower gap. So a place that symmetry doesn't fix is usually taken from those bands, and is only rough.", "Coordinates of k are in the reciprocal axes of the conventional cell."], "values": {"band_gap_eV": 5.32, "gap_type": "indirect", "valence_top_at": "Γ", "conduction_bottom_at": "zone-boundary point k = (0, 0.5, 0)", "least_direct_gap_eV": 5.58, "least_direct_gap_at": "near k = (0.5, −0.32, 0.31)", "band_gap_with_spin_orbit_eV": 5.31}, "structure": {"cell": {"a": 4.627, "b": 6.723, "c": 6.974, "alpha": 113.32, "beta": 104.54, "gamma": 102.8}, "sites": [["Ge", "1a", 0, 0, 0], ["Ge", "1a", 0.0282, 0.4004, 0.6579], ["Ge", "1a", 0.7546, 0.6844, 0.3038], ["P", "1a", 0.4542, -0.0046, 0.6108], ["O", "1a", 0.0994, 0.963, 0.5735], ["O", "1a", 0.452, 0.7864, 0.4091], ["O", "1a", 0.6095, 0.9958, 0.8335], ["O", "1a", 0.6145, 0.2248, 0.6187], ["F", "1a", 0.2047, 0.4423, 0.9386], ["F", "1a", 0.7595, 0.8798, 0.1527], ["F", "1a", 0.8923, 0.6815, 0.7875]], "relaxed_in": "r²SCAN", "starting_structure": "a calculated one from the Alexandria database"}, "ground_state": {"method": "r²SCAN", "program": "dft", "energy_above_hull_meV_per_atom": 16, "band_gap_eV": 4.58, "magnetic_order": "none"}, "notes_on_the_results": {"notes": ["The gap with spin–orbit coupling is HSE06's, less the 0.01 eV that the coupling takes from the gap in r²SCAN on this structure."], "on_the_method": {"known_error": "In our tests on crystals other than halides to which it gave 4 to 6 eV, HSE06 missed 14 measured band gaps by 0.4 eV on average, nearly always too narrow, and 28 edges of absorption by as much, either way."}}, "run_times": {"this_property": ["HSE06 single point with band energies (11 atoms, 36 k-points, bands at 7 k-points): 44 s on 16 vCPUs (AMD EPYC).", "r²SCAN+SOC single point with band energies (11 atoms, 60 k-points, with a search for the band edges): 1.9 min on 16 vCPUs (AMD EPYC).", "Together these used 42 vCPU-minutes.", "Of these, the runs added for a study of the band edges with spin–orbit coupling used 30 vCPU-minutes."]}}